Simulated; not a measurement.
{"formula": "Zn2GeSe4", "space_group": "I-42m", "property": "dielectric response", "method": {"name": "r²SCAN perturbation theory, at 0 K", "program": "dft", "known_error": "In our tests against measurements, in r²SCAN, electronic permittivities of main-group and closed-shell compounds were typically 4% too high (65 crystals), and static ones under 20 were 4% off (85, mostly measured at room temperature)."}, "notes": ["The indices and the reflectance, at normal incidence, hold well below the gap and above the vibrations, and the polarisability is by Clausius and Mossotti's relation. A single permittivity is a mean over directions, and the single index and the reflectance follow from the mean electronic permittivity. The principal indices are listed lowest first, and the birefringence is their spread.", "Tensors have x along a and y in the plane of a and b, and a Born tensor is that of the atom at its site's listed position, with a row for each direction of the field.", "The listed frequencies are harmonic, at Γ and transverse, with each degenerate set given once. Stability away from Γ wasn't calculated.", "The static permittivity is for a cell that keeps its shape, so it leaves out any part from a piezoelectric strain.", "The remaining notes are on the crystal's structure and ground state.", "The gap in r²SCAN is typically 20 to 30% too narrow, by our tests."], "caution": "Some of these results are doubtful; see the notes after them.", "structure": {"cell": {"a": 5.699, "c": 10.571}, "sites": [["Zn", "4d", 0, 0.5, 0.25], ["Ge", "2a", 0, 0, 0], ["Se", "8i", 0.2484, 0.2484, 0.3833]], "relaxed_in": "r²SCAN", "starting_structure": "a calculated one from the Materials Project"}, "values": {"static_permittivity": 9.51, "electronic_permittivity": 6.7, "ionic_permittivity": 2.81, "refractive_index": 2.59, "principal_refractive_indices": [2.565, 2.565, 2.632], "birefringence": 0.067, "reflectance_below_the_gap": 0.196, "electronic_polarisability_Å3_per_formula_unit": 26.8, "static_permittivity_tensor": [[9.33, 0, 0], [0, 9.33, 0], [0, 0, 9.85]], "electronic_permittivity_tensor": [[6.58, 0, 0], [0, 6.58, 0], [0, 0, 6.93]], "born_charges_e": [{"site": "Zn", "mean": 2.08, "tensor": [[2.13, -0.49, 0], [0.49, 2.13, 0], [0, 0, 1.97]]}, {"site": "Ge", "mean": 2.73, "tensor": [[2.54, 0, 0], [0, 2.54, 0], [0, 0, 3.11]]}, {"site": "Se", "mean": -1.72, "tensor": [[-1.7, 0.25, -0.38], [0.25, -1.7, -0.38], [-0.43, -0.43, -1.76]]}], "infrared_active_frequencies_cm-1": [76, 100, 134, 191, 198, 209, 253, 277], "permittivity_that_each_adds": [0.39, 0.04, 0.19, 0.09, 0.5, 0.96, 0.28, 0.35], "other_optical_frequencies_cm-1": [87, 137, 177, 207, 226], "highest_polar_longitudinal_frequency_cm-1": 291}, "ground_state": {"method": "r²SCAN", "program": "dft", "energy_above_hull_meV_per_atom": 10, "magnetic_order": "none"}, "notes_on_the_results": {"notes": ["The k-mesh may be coarse for the vibrations. It wasn't refined further, since a small error in their forces would change the static permittivity by under 4%.", "Of the 2.81 that the ions add to the mean permittivity, 0.96 comes from the vibration at 209 cm⁻¹ (kinetic energy 58% Se and 41% Zn), 0.50 from that at 198 cm⁻¹ (73% Zn and 25% Se) and 0.39 from that at 76 cm⁻¹ (66% Se and 31% Zn). The polar vibrations' mean frequency, weighted by what each adds and taken over inverse squares, is 147 cm⁻¹.", "The lowest optical vibration's kinetic energy is 66% Se and 31% Zn, and the highest one's 61% Ge and 38% Se."]}, "run_times": {"this_property": ["r²SCAN DFPT Γ-point phonons, permittivity and Born charges with their ground state (7 atoms, 5×5×5 k-mesh, further k-points of its own for the field's response): 51 s on 4 vCPUs (AMD EPYC 9R45)."]}}